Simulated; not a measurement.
{"material": "amorphous Sb₄₂Te₅₈", "nominal_atomic_percent": {"Sb": 42.0, "Te": 58.0}, "how_its_cells_were_made": "A learned potential (a NEP) cooled 6 melts of about 100 atoms (starting temperature 1200 K) at 0.7 to 6.3 K/ps, under 0.3 GPa, and another, PET-MAD, annealed them. VASP, in r²SCAN+rVV10 without spin, then relaxed each glass's atoms and volume at 0 K. The melts were cooled under a load, which was chosen to bring six trial glasses near their measured densities. So fast a quench leaves more disorder than a real glass has, and the composition may really crystallise or unmix.", "cell": "Number 4 of 6. One cell's values scatter about the glass's.", "atoms_in_the_cell": {"Sb": 42, "Te": 58}, "structure": {"method": "A learned potential's quench, last relaxed in r²SCAN+rVV10 by our DFT code.", "cubic_cell_side_angstrom": 15.251, "positions_angstrom": {"Sb": [[1.88, 14.14, 13.94], [10.26, 7.98, 4.29], [1.45, 1.66, 13.43], [5.04, 4.06, 13.94], [2.81, 11.56, 10.19], [13.82, 10.44, 5.85], [14.09, 10.88, 12.76], [4.73, 7.07, 9.91], [10.99, 14.02, 6.17], [13.9, 1.79, 4.87], [14.86, 2.18, 0.44], [5.37, 3.39, 2.74], [8.7, 13.08, 12.86], [4.82, 10.3, 1.59], [12.91, 13.37, 0.51], [10.61, 7.5, 10.37], [0.57, 7.41, 14.4], [10.83, 2.63, 1.66], [3.98, 14.88, 0.54], [7.38, 6.68, 1.35], [2.81, 1.74, 6.4], [6.42, 6.24, 5.94], [7.46, 0.96, 10.62], [3.67, 2.99, 10.24], [7.26, 12.98, 2.25], [2.53, 14.16, 3.06], [6.06, 14.34, 7.41], [11.74, 12.91, 10.02], [8.22, 1.1, 4.44], [1.84, 7.6, 10.08], [14.34, 4.46, 11.42], [12.88, 7.27, 14.0], [14.55, 6.58, 4.89], [2.89, 7.36, 2.51], [7.56, 10.27, 9.48], [11.88, 1.66, 8.94], [10.22, 9.76, 0.58], [8.89, 4.48, 7.87], [0.63, 13.52, 9.71], [4.18, 13.99, 12.14], [9.42, 4.1, 12.55], [4.46, 8.0, 7.18]], "Te": [[8.45, 4.02, 3.61], [5.52, 9.41, 11.25], [3.51, 0.2, 9.79], [6.99, 8.14, 3.91], [0.63, 5.94, 1.55], [1.99, 10.36, 1.08], [5.95, 0.65, 13.2], [1.84, 5.88, 7.76], [3.9, 5.23, 4.29], [10.61, 4.36, 5.54], [9.83, 12.92, 0.22], [13.76, 7.33, 7.52], [13.04, 12.74, 4.49], [14.04, 11.31, 9.51], [12.71, 4.51, 13.83], [4.8, 12.19, 3.66], [10.13, 11.93, 7.86], [13.02, 3.8, 3.03], [15.1, 15.07, 1.98], [11.65, 9.24, 7.24], [11.04, 4.75, 9.77], [6.84, 13.04, 9.85], [3.35, 2.78, 0.7], [12.33, 1.18, 14.82], [9.85, 0.34, 12.05], [13.96, 10.71, 0.43], [7.86, 13.39, 5.36], [6.21, 10.25, 6.98], [1.76, 9.8, 8.26], [1.68, 10.38, 12.55], [3.86, 12.42, 7.13], [9.34, 1.11, 7.87], [5.6, 12.39, 15.06], [14.69, 1.61, 11.38], [1.14, 3.23, 4.62], [8.49, 7.31, 7.8], [7.15, 0.54, 1.82], [13.17, 3.5, 7.1], [4.73, 1.11, 4.37], [1.21, 11.61, 3.4], [10.44, 6.87, 1.63], [1.52, 8.32, 4.85], [7.18, 3.83, 10.83], [13.35, 7.79, 11.28], [4.86, 3.29, 7.67], [13.26, 14.78, 7.73], [9.21, 6.92, 12.76], [7.68, 3.69, 14.94], [13.57, 13.69, 13.03], [13.1, 8.64, 3.63], [1.49, 5.31, 12.74], [9.88, 10.63, 3.24], [4.67, 6.64, 15.03], [1.07, 3.49, 9.07], [10.81, 0.41, 3.39], [1.3, 13.66, 6.94], [7.54, 9.12, 15.09], [10.46, 11.06, 11.87]]}}, "density": {"method": "The volume that VASP's r²SCAN+rVV10 gave after the learned potential's quench.", "known_error": "It was about 4% under the measured density in 32 chalcogenide glasses and films.", "g_per_cm3": 5.86}, "thermal_conductivity": {"method": "Calculated by the harmonic theory of Allen and Feldman, in r²SCAN+rVV10 without spin, by our plane-wave PAW DFT code. That relaxed the cell's atoms again at its volume, to 0.003 eV/Å, and found its force constants by perturbation theory, at 300 eV and Γ. They were interpolated to 4×4×4 wavevectors, with the long-ranged forces of the Born charges. A mode's diffusivity sums its couplings to the others by the heat flux, and we gave that sum's delta function a Gaussian's standard deviation of 0.26 meV, which is four spacings of the lower half of the modes. The modes have Bose–Einstein statistics, and the structure is frozen at every temperature. Anharmonicity, the long free paths of sound waves, any electrons' heat and a film's interfaces are left out.", "known_error": "It usually reads low, and it failed its check on changes. For about 35 chalcogenide glasses and films at room temperature, it gave a median of about 0.75 of the measured value, and 0.6 to 1.15 for eight in ten. Most bulk selenides read about 0.7, as did Ge₂Sb₂Te₅, the best-measured film, while one laboratory's films and two Te-rich glasses mostly read high. It followed the changes among bulk Ge–Ga–Se glasses, but among like tellurides it did worse than assuming none. Other temperatures are unchecked, and many such glasses soften or crystallise below 600 K.", "at_300_k_w_per_m_k": 0.153, "along_x_y_and_z_at_300_k_w_per_m_k": [0.166, 0.151, 0.141], "by_temperature_w_per_m_k": {"100 K": 0.142, "150 K": 0.148, "200 K": 0.151, "250 K": 0.152, "300 K": 0.153, "400 K": 0.153, "500 K": 0.154, "600 K": 0.154}}, "dielectric_response": {"method": "Perturbation theory in r²SCAN+rVV10 by our DFT code, on one shifted k-point, with the ions' part from the harmonic modes at Γ. One soft mode can dominate that part in a cell.", "known_error": "These weren't checked against measurements, and defect levels in a quenched cell's gap can inflate them. In 99 chalcogenide cells the electronic constant was a median 6% above that of a method in VASP, and the static one 9%. In this cell, the program warned that the k-points may be too few for this response.", "electronic_dielectric_constant": 20.3, "static_dielectric_constant": 44.7, "mean_born_charges_e": {"Sb": 2.79, "Te": -2.02}}, "notes_on_the_results": {"remarks": ["5 of the 6 melts showed Bragg peaks at first, and ended amorphous only when cooled again, faster."]}, "run_times": ["r²SCAN+rVV10 relaxation, perturbation theory with a field and Allen–Feldman sums in our DFT code (100 atoms): 3,276 s on 16 vCPUs (AMD EPYC)."]}